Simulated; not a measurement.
{"formula": "Lu3Y13O24", "space_group": "C2", "property": "piezoelectric response", "method": {"name": "r²SCAN, from the Berry phases and stresses of strained cells, the Born charges and the vibrations at Γ, at 0 K", "program": "dft", "known_error": "In our tests of r²SCAN on three crystals like wurtzite, d₃₃ was 2 to 20% from the measured one, and a soft crystal's coefficients, or those whose electrons' and atoms' parts largely cancel, can be much further off."}, "notes": ["The coefficients are the independent ones of one domain, in Voigt's notation, with x along a and y in the plane of a and b. e is for a held strain, and d for a free crystal. Both change sign in the inverted crystal.", "The remaining notes are on the crystal's structure and ground state.", "The gap in r²SCAN is typically 20 to 30% too narrow, by our tests."], "caution": "Some of these results are doubtful; see the notes after them.", "values": {"largest_longitudinal_e_C_per_m2": 0.04, "largest_longitudinal_d_pC_per_N": 0.2, "largest_shear_d_pC_per_N": 0.5, "size_of_hydrostatic_d_pC_per_N": 0.1, "largest_longitudinal_g_mV_m_per_N": 2.0, "largest_thickness_coupling_k2_percent": 0.0, "largest_shear_thickness_coupling_k2_percent": 0.0, "largest_clamped_film_e31f_C_per_m2": 0.03, "largest_harvesting_figure_GPa": 0.01, "e_C_per_m2": {"e14": 0.01, "e16": -0.01, "e21": 0.01, "e22": 0.01, "e23": 0.03, "e25": 0.0, "e34": 0.03, "e36": -0.01}, "d_pC_per_N": {"d14": 0.1, "d16": -0.1, "d21": 0.0, "d22": 0.0, "d23": 0.1, "d25": 0.0, "d34": 0.5, "d36": -0.1}, "elastic_constants_GPa": {"C11": 246, "C12": 114, "C13": 94.7, "C22": 227, "C23": 115, "C33": 247, "C44": 77.1, "C55": 56.5, "C66": 75.3, "C15": 0.2, "C25": 0.0, "C35": 0.3, "C46": -0.4}}, "structure": {"cell": {"a": 14.93, "b": 10.558, "c": 10.562, "beta": 134.95}, "sites": [["Lu", "2a", 0, 0, 0], ["Lu", "4c", 0.2496, 0.0335, 0.5321], ["Y", "2a", 0, 0.502, 0], ["Y", "2b", 0, 0.0647, 0.5], ["Y", "2b", 0, 0.5656, 0.5], ["Y", "4c", 0.0315, 0.2825, 0.7822], ["Y", "4c", 0.033, 0.7838, 0.2826], ["Y", "4c", 0.2493, 0.0328, 0.0323], ["Y", "4c", 0.2483, 0.2821, 0.2506], ["Y", "4c", 0.2503, 0.784, 0.2519], ["O", "4c", 0.1067, 0.1515, 0.0104], ["O", "4c", 0.1088, 0.4128, 0.7073], ["O", "4c", 0.1105, 0.6533, 0.2095], ["O", "4c", 0.1107, 0.9132, 0.5118], ["O", "4c", 0.1187, 0.8817, 0.9805], ["O", "4c", 0.1209, 0.6857, 0.7612], ["O", "4c", 0.1217, 0.1824, 0.4787], ["O", "4c", 0.1215, 0.3848, 0.2653], ["O", "4c", 0.1516, 0.1425, 0.7814], ["O", "4c", 0.151, 0.9285, 0.2814], ["O", "4c", 0.1516, 0.4231, 0.0222], ["O", "4c", 0.1528, 0.6403, 0.5207]], "relaxed_in": "r²SCAN", "starting_structure": "a guess, made by putting other elements into another crystal's structure, and relaxing or resizing it with learned potentials"}, "ground_state": {"method": "r²SCAN", "program": "dft", "energy_above_hull_meV_per_atom": 2, "magnetic_order": "none"}, "notes_on_the_results": {"notes": ["The longitudinal e is largest in size along (x, y, z) = (0.00, 0.61, 0.79), at +0.04 C/m². Of that, −0.01 comes from the electrons with the atoms held, and +0.05 from the atoms' shifts, to which the vibration at 376 cm⁻¹ (93% O, by kinetic energy) gives +0.03.", "A plate's most nearly longitudinal thickness vibration has a coupling k² of under 0.1%, however the plate is cut. A shear thickness vibration's k² is under 0.1% in any cut.", "In a film that its substrate holds in the plane, the transverse coefficient e₃₁,f, which is the charge on its faces for a stretch in the plane, is up to 0.03 C/m² in size, with the film's normal along (x, y, z) = (0.10, 0.51, 0.86). The harvesting figure e₃₁,f²/ε is under 0.1 GPa.", "In size, the largest longitudinal d is 0.2 pC/N, along (x, y, z) = (−0.04, 0.57, 0.82). The largest voltage coefficient g of a plate with electrodes on its faces, which is d over the free crystal's permittivity, both along its normal, is 2.0 mV m/N, along (x, y, z) = (−0.04, 0.57, 0.82). The largest shear coefficient of any cut is 0.5 pC/N in size, with the field along (x, y, z) = (−0.05, 0.00, 1.00), and the shear in a plane that contains the field. The hydrostatic coefficient, which is the polarisation that an equal pressure on all sides gives, is 0.1 pC/N in size. For a field along the polar axis, in whichever sense gives the larger result, the least of the three principal strain coefficients is 0.0 pC/N. That is no further from zero than its error of 0.8 pC/N, so its sign isn't settled.", "No total e here reaches 0.1 C/m², and two programs' values can differ by 0.02 C/m², so e and the figures that follow from it are rough."]}, "run_times": {"this_property": ["r²SCAN DFPT Γ-point phonons, permittivity and Born charges with their ground state (40 atoms, 24 k-points, further k-points of its own for the field's response): 3.1 min on 16 vCPUs (AMD EPYC).", "r²SCAN single point with Berry-phase polarisation, 9 runs (40 atoms, 3×3×3 k-mesh): 13 to 49 s each on 16 vCPUs, summing to 4.0 min.", "Together these used 1.9 vCPU-hours."]}}